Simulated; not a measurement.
{"formula": "CaAu11Al", "space_group": "C2/m", "property": "relaxed structure and formation energy", "method": {"name": "r²SCAN", "program": "dft", "known_error": "On alloys and other crystals with few anions or none in our tests, it missed measured formation enthalpies by 0.05 eV per atom and volumes by 1.5% on average. Its competing phases and elements may have used any of our builds. Put on one zero, their energies agreed within 0.13 meV per atom in nine of ten, but about one magnetic run in fifty ended in another state."}, "notes": ["A learned potential took the relaxation's first steps, and DFT finished it. No distortion of lower symmetry was looked for, except any that an order of spins or orbitals brings, so the crystal may be unstable against one.", "The values with spin–orbit coupling rest on a further run, with no atom moved. All the others leave it out.", "The hull is built from a list of measured and predicted phases of these elements, in the same method. Most of those were relaxed by a learned potential and then loosely by DFT, which in a few left the potential's cell as it was.", "In our tests the cohesive energies of 22 transition metals missed by 0.4 eV per atom on average, and a compound carries its elements' errors in proportion.", "The states at the Fermi level are averaged over about 0.1 eV.", "A label such as Au1 counts that element's sites, in the structure's order.", "The formation energy is relative to fcc Ca, fcc Au and fcc Al.", "Our list of phases has no other structure of this formula, so none was compared."], "structure": {"cell": {"a": 5.524, "b": 13.277, "c": 7.076, "beta": 110.07}, "sites": [["Ca", "2a", 0, 0, 0], ["Au", "2c", 0, 0, 0.5], ["Au", "4e", 0.25, 0.25, 0], ["Au", "8j", 0.0842, 0.3949, 0.22], ["Au", "8j", 0.1685, 0.1699, 0.3496], ["Al", "2d", 0, 0.5, 0.5]], "relaxed_in": "r²SCAN", "before_relaxation": {"source": "a calculated one from the Alexandria database", "space_group": "C2/m", "cell": {"a": 5.561, "b": 13.425, "c": 7.158, "beta": 110}, "sites": [["Ca", "2a", 0, 0, 0], ["Au", "2c", 0, 0, 0.5], ["Au", "4e", 0.25, 0.25, 0], ["Au", "8j", 0.0848, 0.3948, 0.2206], ["Au", "8j", 0.1666, 0.1705, 0.3499], ["Al", "2d", 0, 0.5, 0.5]]}}, "values": {"formation_energy_eV_per_atom": -0.275, "energy_above_hull_meV_per_atom": 15, "cohesive_energy_eV_per_atom": 3.61, "band_gap_eV": 0.0, "states_at_fermi_level_per_eV_per_atom": 0.27, "unenhanced_sommerfeld_coefficient_mJ_per_K2_per_mol_of_atoms": 0.64, "density_g_per_cm3": 15.22, "volume_Å3_per_atom": 18.75, "magnetic_order": "none", "formation_energy_with_spin_orbit_eV_per_atom": -0.28, "band_gap_with_spin_orbit_eV": 0.0, "states_at_fermi_level_with_spin_orbit_per_eV_per_atom": 0.28, "dimensions_of_bonding": 3, "is_polar": false, "nearest_neighbours_Å": {"Au–Al": 2.59, "Au–Au": 2.75, "Ca–Au": 3.24}, "neighbours": {"Ca": "18 Au at 3.24 to 3.60 Å and 2 Al at 3.67 Å", "Au1": "2 Al at 2.76 Å, 8 Au (4 at 2.79 and 4 at 2.83 Å) and 2 Ca at 3.54 Å [icosahedron]", "Au2": "10 Au at 2.75 to 2.94 Å and 2 Ca at 3.60 Å [icosahedron]", "Au3": "1 Al at 2.59 Å, 9 Au at 2.75 to 3.16 Å and 2 Ca at 3.37 and 3.48 Å [distorted icosahedron]", "Au4": "12 Au at 2.79 to 3.55 Å, 1 Al at 2.87 Å and 1 Ca at 3.24 Å", "Al": "10 Au (4 at 2.59, 2 at 2.76 and 4 at 2.87 Å) and 2 Ca at 3.67 Å [icosahedron]"}, "lowest_mixture_of_other_formulas": [{"formula": "CaAu6", "space_group": "C2/c", "share_of_atoms": 0.538, "formation_energy_eV_per_atom": -0.388, "structure_is_from": "OQMD"}, {"formula": "Au4Al", "space_group": "P2_13", "share_of_atoms": 0.385, "formation_energy_eV_per_atom": -0.212, "structure_is_from": "the Materials Project"}, {"formula": "Au", "share_of_atoms": 0.077}], "energy_above_that_mixture_meV_per_atom": 15}, "notes_on_the_results": {"notes": ["The relaxed crystal is itself among the listed phases, one from Alexandria.", "No lower state came from starting with parallel spins."]}, "run_times": {"relaxation_and_ground_state": ["The learned potential PET-MAD, first guess at the structure, which DFT may not use (13 atoms): 12 s on 4 vCPUs (AMD EPYC).", "r²SCAN single point, 2 runs (13 atoms): 20 s (45 k-points, spin-polarised) and 48 s (160 k-points, light settings) on 4 vCPUs (Intel Xeon).", "r²SCAN single point, 3 runs (13 atoms): from 13 s (160 k-points, spin-polarised, light settings) to 21 s (420 k-points) on 16 vCPUs (AMD EPYC), summing to 48 s.", "r²SCAN relaxation (13 atoms, 192 k-points, 6 steps): 4 s on one H100 GPU.", "r²SCAN relaxation (13 atoms, 420 k-points, 5 steps): 71 s on 16 vCPUs (Intel Xeon).", "r²SCAN single point with band energies (13 atoms, 240 k-points, bands at 294 k-points): 25 s on 16 vCPUs (Intel Xeon).", "r²SCAN single point with density of states (13 atoms, 80 k-points, 640-point k-mesh for the density of states): 60 s on 4 vCPUs (Intel Xeon Platinum 8259CL).", "r²SCAN+SOC single point with density of states (13 atoms, 80 k-points, 640-point k-mesh for the density of states): 73 s on 16 vCPUs (Intel Xeon).", "Together these used 67 vCPU-minutes and 4 s of an H100."]}}